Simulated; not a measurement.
{"material": "amorphous Al₅₉B₂₅Ti₁₆ oxide", "family": "silicate glasses and oxynitrides", "design": {"base": "Al", "second": "Ti", "second_percent": 16, "third": "B", "third_percent": 25, "fourth": null, "fourth_percent": 0, "nitrogen": 0}, "nominal_atomic_percent": {"Al": 22.87, "B": 9.69, "O": 61.24, "Ti": 6.2}, "method": "One cell of this glass, which learned potentials quenched from the melt and DFT then relaxed. One cell's values scatter about the glass's. Springs kept the hot anions from pairing. So fast a quench leaves more disorder than a real glass has, and the composition may really crystallise or unmix. VASP then calculated the cells in r²SCAN+rVV10 at one k-point, without spin. A cell counts as relaxed if no force is over 0.15 eV/Å. A learned potential proposes how the ions follow a strain or a field, and directions in which it slides are pinned. That can leave one cell's modulus a fifth too high. The moduli are Voigt's averages, an upper bound. Neighbours are counted within 1.32 times the cation's usual distance to its three nearest anions, and their means are over the cations. The mean bond length averages each kind of bond's median. The formation energy is from the elements' crystals and molecules, whose runs had their own cutoff and k-meshes, with no correction. The electrons' responses are plain r²SCAN's. The spectrum is of independent electrons on a finer mesh, with the empty bands raised by HSE06's shift. Tauc's line is fitted where α is 30,000 to 200,000 per cm, and no gap is given where it ends well below the cells' lowest transitions. The index is at 633 nm, from ε∞ in a finite field, with that spectrum's dispersion.", "check_against_measurements": {"summary": "Against measurements on dense films and bulk glasses of oxides and oxynitrides, this method's mean error, and its root-mean-square error in a change, were: density 1% low and 5% (45 cases); Young's modulus 18% low and 21% (29 cases); index 1% high and 3% (34 cases); dielectric constant κ 3% low and 37% (76 cases); Tauc gap 13% low and 23% (31 cases, and 1 with no value). Over amorphous materials of all sorts, they were 1% high and 2% for 50 bond lengths, and 1% high and 13% for 53 coordination numbers. No formation energy or thermal conductivity was compared.", "properties": {"density": {"bar": "met", "least_change_taken_as_resolved": "12%"}, "Young's modulus": {"bar": "missed, with an error in a change of 21% (23% among films), against a bar of 11% and 64% for predicting no change", "least_change_taken_as_resolved": "26%"}, "refractive index": {"bar": "missed, with an error in a change of 4.1% among films, against a bar of 3.5% and 19% for predicting no change", "least_change_taken_as_resolved": "7%"}, "dielectric constant κ": {"bar": "missed, with an error in a change of 37% (45% among films), against a bar of 15% and 90% for predicting no change", "least_change_taken_as_resolved": "57%"}, "Tauc gap": {"bar": "missed, with an error in a change of 23%, against a bar of 9% and 39% for predicting no change", "least_change_taken_as_resolved": "26%"}, "mean bond length": {"bar": "missed, with an error in a change of 2.7% among films, against a bar of 2% and 22% for predicting no change", "least_change_taken_as_resolved": "4%"}, "mean coordination number": {"bar": "missed, with an error in a change of 13% (15% among films), against a bar of 10% and 69% for predicting no change", "least_change_taken_as_resolved": "17%"}}}, "atoms_in_the_cell": {"Al": 23, "B": 9, "O": 60, "Ti": 6}, "density_g_per_cm3": 3.092, "youngs_modulus_gpa": 121.783, "mean_coordination": 4.421, "mean_bond_length_angstrom": 1.763, "formation_energy_ev_per_atom": -3.057, "static_dielectric_constant": 8.863, "refractive_index": 1.765, "tauc_gap_ev": 4.055, "bulk_modulus_gpa": 90.044, "shear_modulus_gpa": 47.774, "electronic_dielectric_constant": 3.037, "hse06_gap_between_levels_at_gamma_ev": 4.402, "failures": [], "structure_from_the_learned_potential": {"cubic_cell_side_angstrom": 10.196, "positions_angstrom": {"Al": [[4.851, 8.951, 4.162], [9.959, 8.833, 6.388], [5.369, 7.466, 2.121], [5.31, 9.994, 8.645], [8.463, 9.288, 9.582], [3.382, 9.777, 1.307], [2.917, 2.485, 0.351], [5.81, 3.803, 5.818], [7.46, 7.795, 7.706], [9.477, 1.497, 4.422], [2.466, 1.984, 3.401], [10.023, 5.468, 1.814], [6.665, 4.051, 1.275], [1.894, 5.087, 9.836], [9.068, 3.539, 6.76], [6.105, 0.83, 1.115], [8.295, 4.302, 3.893], [7.602, 7.374, 4.614], [9.022, 0.62, 1.779], [10.051, 6.33, 8.359], [4.516, 5.361, 0.232], [1.076, 4.153, 4.455], [3.567, 7.589, 9.368]], "B": [[0.313, 2.868, 0.553], [1.426, 3.757, 7.315], [7.423, 5.207, 7.569], [1.597, 6.632, 6.188], [9.281, 0.857, 7.274], [9.694, 8.99, 3.727], [3.545, 2.244, 7.674], [6.784, 2.04, 3.409], [8.015, 6.615, 1.324]], "O": [[8.063, 5.198, 1.483], [3.115, 4.215, 0.706], [7.721, 5.644, 4.777], [5.994, 4.637, 9.775], [5.994, 7.648, 3.906], [6.652, 6.267, 7.533], [3.375, 5.854, 9.109], [2.293, 2.74, 7.298], [8.797, 5.073, 7.786], [3.96, 2.503, 9.079], [1.422, 9.416, 6.906], [7.093, 3.411, 2.929], [1.684, 5.955, 4.967], [7.653, 0.071, 0.756], [8.83, 7.556, 8.828], [6.956, 7.375, 1.366], [6.805, 9.014, 8.749], [0.437, 8.431, 4.604], [0.363, 6.967, 6.775], [0.993, 6.682, 9.723], [0.853, 2.291, 4.053], [9.947, 4.677, 3.374], [9.923, 9.48, 0.57], [4.265, 8.63, 8.141], [3.201, 8.655, 4.755], [9.165, 2.113, 7.721], [4.567, 7.13, 0.567], [10.003, 0.038, 3.208], [1.292, 2.288, 10.016], [4.652, 2.955, 6.9], [1.97, 8.955, 2.326], [4.762, 0.154, 0.141], [9.317, 7.02, 1.24], [2.51, 8.775, 0.01], [0.595, 3.912, 6.206], [5.771, 1.373, 2.727], [3.795, 0.815, 7.342], [2.703, 7.133, 6.779], [5.415, 9.739, 5.631], [4.668, 9.143, 2.399], [9.25, 9.919, 8.037], [9.555, 2.224, 1.239], [8.716, 3.073, 5.112], [1.233, 6.59, 2.209], [5.256, 4.999, 1.964], [0.44, 4.306, 0.627], [6.202, 2.326, 4.901], [8.553, 8.36, 3.496], [2.939, 1.362, 1.762], [6.379, 2.464, 0.402], [6.96, 3.919, 7.197], [8.034, 1.299, 3.357], [1.135, 4.664, 8.284], [6.246, 1.285, 8.203], [3.691, 6.754, 3.079], [8.197, 8.152, 6.145], [9.494, 0.495, 5.92], [3.522, 1.233, 4.557], [2.672, 3.801, 3.568], [4.944, 4.957, 4.917]], "Ti": [[4.079, 5.034, 3.407], [2.003, 7.621, 3.591], [3.051, 8.979, 6.645], [5.855, 2.892, 8.795], [4.841, 1.23, 5.708], [0.888, 8.11, 0.861]]}}, "structure_relaxed_by_dft": {"cubic_cell_side_angstrom": 10.181, "positions_angstrom": {"Al": [[4.85, 8.928, 4.157], [9.932, 8.82, 6.388], [5.371, 7.468, 2.104], [5.284, 10.003, 8.616], [8.439, 9.278, 9.581], [3.371, 9.764, 1.307], [2.927, 2.476, 0.35], [5.798, 3.831, 5.803], [7.43, 7.797, 7.706], [9.456, 1.478, 4.422], [2.453, 1.969, 3.399], [9.995, 5.467, 1.814], [6.68, 4.053, 1.264], [1.9, 5.076, 9.816], [9.044, 3.541, 6.758], [6.086, 0.838, 1.109], [8.284, 4.288, 3.907], [7.577, 7.341, 4.623], [9.007, 0.618, 1.773], [10.024, 6.322, 8.366], [4.524, 5.356, 0.222], [1.071, 4.135, 4.441], [3.553, 7.572, 9.348]], "B": [[0.316, 2.868, 0.548], [1.431, 3.739, 7.297], [7.403, 5.209, 7.578], [1.576, 6.614, 6.19], [9.268, 0.855, 7.277], [9.677, 8.952, 3.728], [3.558, 2.24, 7.656], [6.768, 2.046, 3.406], [8.009, 6.635, 1.293]], "O": [[8.064, 5.214, 1.467], [3.125, 4.209, 0.715], [7.685, 5.607, 4.815], [6.011, 4.64, 9.743], [5.986, 7.619, 3.886], [6.626, 6.268, 7.533], [3.383, 5.833, 9.083], [2.303, 2.721, 7.267], [8.781, 5.069, 7.802], [3.963, 2.502, 9.063], [1.411, 9.39, 6.921], [7.103, 3.414, 2.913], [1.671, 5.953, 4.955], [7.632, 0.074, 0.762], [8.796, 7.546, 8.833], [6.945, 7.388, 1.33], [6.778, 9.021, 8.737], [0.448, 8.418, 4.613], [0.344, 6.953, 6.776], [1.006, 6.675, 9.703], [0.84, 2.276, 4.041], [9.923, 4.677, 3.377], [9.913, 9.483, 0.572], [4.262, 8.609, 8.126], [3.208, 8.636, 4.766], [9.163, 2.117, 7.722], [4.551, 7.122, 0.565], [9.969, 0.014, 3.201], [1.303, 2.299, 9.992], [4.659, 2.952, 6.883], [1.962, 8.938, 2.323], [4.741, 0.165, 0.137], [9.318, 7.036, 1.228], [2.506, 8.769, 0.001], [0.594, 3.911, 6.189], [5.746, 1.39, 2.716], [3.83, 0.794, 7.336], [2.688, 7.104, 6.786], [5.471, 9.745, 5.583], [4.654, 9.133, 2.401], [9.231, 9.898, 8.037], [9.538, 2.219, 1.226], [8.702, 3.053, 5.112], [1.226, 6.582, 2.216], [5.269, 5.003, 1.946], [0.449, 4.31, 0.633], [6.187, 2.354, 4.88], [8.551, 8.287, 3.498], [2.928, 1.359, 1.761], [6.37, 2.469, 0.401], [6.957, 3.918, 7.179], [8.014, 1.288, 3.356], [1.14, 4.639, 8.275], [6.26, 1.296, 8.2], [3.683, 6.747, 3.065], [8.175, 8.134, 6.142], [9.476, 0.481, 5.918], [3.515, 1.211, 4.547], [2.662, 3.783, 3.565], [4.909, 4.96, 4.889]], "Ti": [[4.063, 5.022, 3.368], [2.006, 7.595, 3.601], [3.034, 8.946, 6.652], [5.861, 2.901, 8.778], [4.854, 1.23, 5.677], [0.889, 8.108, 0.866]]}}, "run_times": ["melt and quench on the learned potential PET-MAD-S 1.6 (with VASP's single points, to correct its pressure), 6 runs (98 to 101 atoms): 4,385 to 7,080 s each on 4 vCPUs (AMD EPYC).", "r²SCAN+rVV10 relaxation in VASP, 6 runs (98 to 101 atoms): 279 to 1,692 s each on 16 vCPUs (AMD EPYC, Intel Xeon).", "r²SCAN response to a field in VASP, 4 runs (98 atoms): 809 to 1,149 s each on 16 vCPUs (AMD EPYC, Intel Xeon).", "r²SCAN+rVV10 force constants in VASP, 4 runs (98 atoms): 535 to 998 s each on 16 vCPUs (AMD EPYC, Intel Xeon).", "r²SCAN+rVV10 elastic constants in VASP, 6 runs (98 to 101 atoms): 715 to 1,029 s each on 16 vCPUs (AMD EPYC, Intel Xeon).", "HSE06 levels in VASP, 4 runs (98 atoms): 109 to 138 s each on 16 vCPUs (AMD EPYC).", "r²SCAN optical spectrum in VASP, 4 runs (98 atoms): 400 to 608 s each on 16 vCPUs (AMD EPYC, Intel Xeon)."]}